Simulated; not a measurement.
{"formula": "La2WO6", "space_group": "P2_12_12_1", "property": "point defect", "of": {"defect": "Cl on O's site", "site": ["O", "4a", 0.0286, 0.9433, 0.0704]}, "method": {"name": "HSE06 supercell at one k-point, with the atoms held where r²SCAN left them after a search in PBEsol, and corrected for its size", "program": "VASP 6.6.1, with our DFT code for the band gap and the permittivities, and pydefect 0.10.1 for the correction"}, "notes": ["Charges from +1 to −1 were calculated, in a supercell of 144 atoms whose images lie 12.8 Å apart. There, at one mean-value k-point, away from Γ, VASP relaxed twelve defect structures with PBEsol, and then, with r²SCAN, the best at each charge that the defect held. A relaxation stops, often at its first step in the second functional, once it is predicted to gain under 4 meV more in the first or 8 meV in the second, and that gain is counted. One that runs out of steps may have up to 50 meV left. The size correction (after Kumagai and Oba) uses a static permittivity of 28 to 48 by axis. Of three sites it is on the one that is lowest at a charge of +1, by 0.36 and 0.63 eV in PBEsol. Its other charges were started only there, and on another site its levels may differ. Of the twelve sites that O has, only three were calculated.", "Only the nearest neighbours are listed, so longer bonds may be left out.", "In such a compound of W, HSE06's gap may be too wide as well as too narrow, and the levels' depths err with it.", "The remaining notes are on the crystal's structure and ground state.", "In a wide-gap oxide of Ti, V, Nb, Ta, Mo or W, the gap in r²SCAN is typically 0 to 15% below the measured edge of absorption, by our tests."], "caution": "Some of these results are doubtful; see the notes after them.", "values": {"host_band_gap_eV": 4.75, "stable_charges": null, "transition_levels": [{"charges": "+1/0", "above_valence_band_eV": null, "below_conduction_band_eV": null}]}, "structure": {"cell": {"a": 7.517, "b": 10.39, "c": 12.809}, "sites": [["La", "4a", 0.02, 0.2229, 0.4131], ["La", "4a", 0.0676, 0.0844, 0.9154], ["La", "4a", 0.2367, 0.0476, 0.1739], ["La", "4a", 0.2387, 0.5544, 0.3657], ["W", "4a", 0.0353, 0.3778, 0.1308], ["W", "4a", 0.051, 0.7287, 0.819], ["O", "4a", 0.0011, 0.2928, 0.8162], ["O", "4a", 0.0227, 0.5576, 0.7701], ["O", "4a", 0.0256, 0.2033, 0.081], ["O", "4a", 0.0286, 0.9433, 0.0704], ["O", "4a", 0.0496, 0.5451, 0.2069], ["O", "4a", 0.0986, 0.9474, 0.4814], ["O", "4a", 0.1514, 0.2485, 0.6107], ["O", "4a", 0.1746, 0.6571, 0.9351], ["O", "4a", 0.1747, 0.3042, 0.2485], ["O", "4a", 0.1768, 0.8821, 0.8505], ["O", "4a", 0.1788, 0.8518, 0.2943], ["O", "4a", 0.2509, 0.5897, 0.5556]], "relaxed_in": "r²SCAN", "starting_structure": "a calculated one from the Materials Project"}, "ground_state": {"method": "r²SCAN", "program": "our DFT code", "energy_above_hull_meV_per_atom": 7, "magnetic_order": "none"}, "notes_on_the_results": {"notes": ["VASP then ran HSE06 on two of the defect's structures and on the perfect cell, with the atoms held. Those are the states that were stable in r²SCAN or might become so, and the hybrid hasn't tested any other charge. The valence-band top is the perfect cell's highest level, moved by r²SCAN's step from its k-point to the true top, and the gap of 4.7 eV is HSE06's by our DFT code. These values leave out spin–orbit coupling, which narrows the ground state's gap by 0.09 eV.", "The study in r²SCAN has these doubts. An electron traps itself beside it by 0.90 eV, and in the perfect crystal by 0.84 eV, so the defect hardly binds it, and the energy and levels at a charge of 0 aren't counted. The hybrid ran only on its structures, so a level beside a charge of 0 isn't settled here either.", "As the Fermi level rises through the gap, the defect's charge seems to go from +1 to 0. (+1/0) isn't settled, and came out 4.02 eV above the valence-band top and 0.73 eV below the conduction-band bottom. No negative state was found to be stable in the gap (but no starting structure put a second electron into the first one's distortion).", "Counting from the valence-band top, the study from r²SCAN's energies, in the same gap, has (+1/0) at 3.85 eV. That study's energy at a charge of 0 isn't plain r²SCAN's, whose self-interaction tends to spread a carrier. The trapped electron's energy is taken from its orbital, as calculated in the same structure without that carrier. Not all of that study's levels are settled.", "At a charge of +1, it has 4 La at 2.68 to 2.99 Å and 6 O at 2.85 to 3.24 Å, where O had 4 La at 2.32 to 2.49 Å and 5 O at 2.70 to 3.23 Å, and lies 0.4 Å off the site. At a charge of 0, with one unpaired electron and 80% of the atoms' spin on one W, it has 4 La at 2.69 to 2.99 Å and 6 O at 2.83 to 3.23 Å, where O had 4 La at 2.32 to 2.49 Å and 4 O at 2.70 to 3.23 Å, and lies 0.4 Å off the site.", "With self-interaction taken out, the study in r²SCAN traps an electron 0.90 eV from the conduction-band bottom, at a charge of 0. Methods can differ by half an eV or more on such a carrier, even on one structure.", "At a charge of −1 the extra electrons spread widely from each of the search's usual starting structures that settled in PBEsol, whose conduction band lies too low. A DX centre isn't ruled out.", "The remaining notes are on the crystal's structure and ground state.", "The crystal lies 7 meV per atom above another structure of this formula, one from the Materials Project in space group P2_12_12_1 too but with its atoms arranged differently."], "on_the_method": {"known_error": "Twenty donors' levels were 0.13 eV from measured ones on average, but the eight deeper than 0.1 eV were 0.3 off and the worst 1.2."}}, "run_times": {"this_property": ["Our DFT code, r²SCAN single point (72 atoms, 12 k-points): 78 s on 4 vCPUs (Intel Xeon Platinum 8259CL).", "Our DFT code, HSE06 single point with band energies (72 atoms, 4 k-points, bands at 5 k-points): 13 min on 32 vCPUs (AMD EPYC).", "Our DFT code, r²SCAN single point with band energies (72 atoms, 24 k-points, bands at 4 k-points): 2.6 min on 4 vCPUs (Intel Xeon 6975P-C).", "Our DFT code, r²SCAN DFPT Γ-point phonons, permittivity and Born charges with their ground state (72 atoms, 12 k-points, further k-points of its own for the field's response): 10 min on 16 vCPUs (AMD EPYC).", "pydefect, finite-size charge corrections, 21 runs: 2 to 6 s each on 4 vCPUs, summing to 67 s.", "Its runs, timed or not, include those on the perfect crystal, and the semilocal search for the defect's structures."]}}